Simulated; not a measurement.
{"formula": "Ba2DyBiO6", "space_group": "Fm-3m", "property": "Seebeck coefficient against doping and temperature", "of": {"carriers": "holes"}, "method": {"name": "Boltzmann equation at a constant relaxation time, on r²SCAN's bands with spin–orbit coupling", "program": "VASP 6.6.1 and BoltzTraP2 26.3.1", "known_error": "In our only tests with gaps over 1 eV in r²SCAN, on three oxides and TiCoSb, whose gaps reach 2.2 eV, it fell short of all 14 measured coefficients, typically by a third."}, "notes": ["The bands are VASP's, with its own PAW files, since our DFT code can't give spin–orbit coupling with the PAW files that we made to hold 4f in the core. So their gap without the coupling can differ from the ground state's.", "BoltzTraP2 interpolated the bands from 88 k-points that symmetry leaves distinct, and misses further points near the edges by about 1 meV.", "Each mass is that of one parabolic band with as many holes and the same conductivity or Seebeck coefficient.", "While one sign of carrier conducts, the coefficient depends on how the relaxation time changes with energy, and not on its length. The second set of values has scattering in proportion to the density of states, which in doped crystals missed measurements by more, nearly always falling short, and sometimes had the wrong sign.", "Doping only moves the Fermi level in the static crystal's bands, which is crude at 10²¹ per cm³. Phonon drag and polarons are left out, and whether the crystal can be so doped or so heated isn't calculated.", "The remaining notes are on the crystal's structure and ground state.", "A real form can lie above another if it is made at high pressure or temperature. DFT can also misrank two forms, as r²SCAN puts rutile above anatase, and hcp Co above bcc.", "Dy is calculated as trivalent, with its 4f electrons held in the core, so their moment and levels are left out. Its PAW file is pslibrary's, regenerated with an added f projector that was set by agreement with VASP.", "The gap in r²SCAN is usually too narrow, but the 4f levels that are left out, above all Pr's and Tb's, can really lie inside a wide gap, and make the real one narrower still.", "The ground state's values with spin–orbit coupling are our DFT code's without it, plus the changes that VASP finds in r²SCAN, since our DFT code can't add it with our PAW files that hold 4f electrons in the core."], "caution": "Some of these results are doubtful; see the notes after them.", "values": {"net_doping_per_cm3": [1e+18, 1e+19, 1e+20, 1e+21], "seebeck_coefficient_microvolt_per_K": {"300 K": [748, 550, 353, 164], "600 K": [820, 622, 424, 228], "900 K": [860, 662, 464, 267]}, "seebeck_coefficient_with_scattering_by_density_of_states_microvolt_per_K": {"300 K": [690, 492, 300, 138], "600 K": [784, 586, 389, 197], "900 K": [827, 629, 430, 234]}, "conductivity_over_relaxation_time_1e18_per_ohm_m_s": {"300 K": [0.013, 0.13, 1.3, 12], "600 K": [0.012, 0.12, 1.2, 11], "900 K": [0.01, 0.1, 1.0, 10]}, "fermi_level_below_the_valence_band_top_eV": {"300 K": [-0.15, -0.1, -0.03, 0.04], "600 K": [-0.37, -0.25, -0.13, 0.0], "900 K": [-0.6, -0.42, -0.24, -0.06]}, "conductivity_mass_in_electron_masses": {"300 K": [2.2, 2.2, 2.2, 2.3], "600 K": [2.4, 2.4, 2.4, 2.5], "900 K": [2.7, 2.7, 2.7, 2.8]}, "seebeck_mass_in_electron_masses": {"300 K": [7.2, 7.2, 7.2, 7.0], "600 K": [6.3, 6.3, 6.3, 6.1], "900 K": [5.7, 5.7, 5.7, 5.6]}, "highest_power_factor_over_relaxation_time_1e10_W_per_m_K2_s": {"300 K": 33, "600 K": 58, "900 K": 72}, "doping_at_that_power_factor_per_cm3": {"300 K": 1e+21, "600 K": 1e+21, "900 K": 1e+21}, "seebeck_coefficient_at_that_power_factor_microvolt_per_K": {"300 K": 164, "600 K": 228, "900 K": 267}, "gap_of_these_bands_eV": 2.77}, "structure": {"cell": {"a": 8.605}, "sites": [["Ba", "8c", 0.25, 0.25, 0.25], ["Dy", "4a", 0, 0, 0], ["Bi", "4b", 0.5, 0.5, 0.5], ["O", "24e", 0.2571, 0, 0]], "relaxed_in": "r²SCAN", "starting_structure": "a measured one from the Crystallography Open Database"}, "ground_state": {"method": "r²SCAN", "program": "our DFT code", "energy_above_hull_meV_per_atom": 6, "magnetic_order_without_4f_moments": "none"}, "notes_on_the_results": {"notes": ["The bands have a gap of 2.77 eV, against a gap of 2.76 eV without spin–orbit coupling. The 4f electrons of Dy are held in the core. That leaves out their moments, which would scatter the carriers, and their levels, which may lie in the gap and trap them.", "Within 0.3 eV of their top, the valence bands have maxima at Γ (one valley, shared by 2 bands), at Γ (one valley, 0.02 eV lower), at L (4 valleys, 0.17 eV lower) and at L (4 valleys, 0.24 eV lower). Valleys with a barrier of under 15 meV between them count as one.", "The highest power factor is sought among the dopings of 10¹⁷ to 10²¹ per cm³ that give the coefficient the carriers' own sign, and leave the Fermi level within 0.5 eV of the gap. At 300, 600 and 900 K it is still rising at one of those limits.", "The remaining notes are on the crystal's structure and ground state.", "The crystal lies 6 meV per atom above another structure of this formula, one built by analogy with a form of Ba₂TbBiO₆, in space group C2/m."]}, "run_times": {"this_property": ["VASP, r²SCAN single point, 2 runs (10 atoms): 55 s (3×3×3 k-mesh, light settings) and 61 s (5×5×5 k-mesh) on 4 vCPUs (Intel Xeon).", "VASP, r²SCAN single point with band energies (10 atoms, 4×4×4 k-mesh, bands at 43 k-points): 4.7 min on 4 vCPUs (Intel Xeon).", "VASP, r²SCAN+SOC single point with band energies, 3 runs (10 atoms, 4×4×4 k-mesh): from 4.4 min (bands at 16 k-points) to 7.5 min (bands at 67 k-points) on 16 vCPUs, summing to 17 min.", "BoltzTraP2, band interpolation and Boltzmann transport (10 atoms, 10 bands, 88 irreducible k-points): 5 s on 4 vCPUs (AMD EPYC).", "BoltzTraP2, band interpolation and search for valleys (10 atoms, 10 bands, 88 irreducible k-points): 3 s on 4 vCPUs (AMD EPYC).", "Together these used 4.9 vCPU-hours."]}}